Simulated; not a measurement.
{"material": "amorphous Hf₅₆Al₂₀Zr₁₇Nb₇ oxide", "nominal_atomic_percent": {"Al": 6.81, "Hf": 19.08, "Nb": 2.39, "O": 65.93, "Zr": 5.79}, "how_its_cells_were_made": "The learned potential PET-MAD-S 1.6 cooled 6 melts of about 99 atoms (starting temperature 4200 to 4500 K) at 92 to 99 K/ps, with its pressure corrected to DFT's, to 45% of their starting temperature, and then to 300 K in a few ps. VASP, in r²SCAN+rVV10 without spin, then relaxed each glass's atoms and volume at 0 K. Springs kept the hot anions from pairing. So fast a quench leaves more disorder than a real glass has, and the composition may really crystallise or unmix.", "cell": "Number 3 of 6. One cell's values scatter about the glass's.", "atoms_in_the_cell": {"Al": 8, "Hf": 19, "Nb": 2, "O": 65, "Zr": 5}, "structure": {"method": "A learned potential's quench, last relaxed in r²SCAN+rVV10 by our DFT code.", "cubic_cell_side_angstrom": 10.517, "positions_angstrom": {"Al": [[7.61, 8.1, 0.79], [1.55, 9.8, 8.95], [8.36, 8.77, 5.48], [0.32, 10.19, 6.12], [6.29, 7.89, 7.1], [3.81, 4.97, 5.29], [5.07, 0.9, 0.58], [0.87, 7.21, 5.35]], "Hf": [[8.96, 2.44, 7.51], [5.78, 10.18, 3.24], [0.2, 1.86, 10.46], [3.25, 7.43, 7.38], [9.19, 7.04, 3.32], [9.46, 7.9, 8.74], [9.03, 10.5, 2.63], [0.75, 4.82, 7.84], [5.65, 5.27, 8.28], [6.25, 3.63, 0.29], [3.78, 10.22, 6.04], [3.19, 2.43, 8.64], [2.04, 0.46, 2.87], [5.8, 2.24, 6.49], [4.24, 3.18, 3.11], [5.56, 6.49, 2.29], [2.96, 5.42, 0.18], [1.21, 4.86, 2.96], [7.64, 0.4, 9.66]], "Nb": [[8.4, 5.38, 5.95], [8.83, 3.51, 2.84]], "O": [[7.79, 9.81, 4.2], [4.29, 2.34, 10.37], [1.94, 3.2, 7.07], [6.72, 1.69, 0.35], [1.92, 9.01, 2.51], [4.14, 1.26, 7.25], [0.33, 9.28, 7.64], [4.9, 8.51, 6.23], [6.77, 6.17, 6.82], [2.15, 4.12, 9.38], [8.07, 4.02, 1.13], [8.15, 1.82, 3.12], [10.03, 3.93, 6.44], [1.49, 6.42, 6.84], [5.52, 10.29, 9.66], [7.84, 8.74, 7.14], [7.16, 1.4, 7.82], [5.56, 0.67, 5.2], [3.6, 7.06, 1.52], [2.65, 2.1, 3.88], [4.24, 6.03, 3.95], [10.07, 6.01, 4.92], [8.72, 6.86, 10.5], [5.11, 1.58, 2.42], [3.7, 10.02, 3.96], [7.18, 4.37, 9.22], [0.22, 0.49, 3.61], [1.86, 0.47, 5.79], [5.36, 8.21, 3.36], [2.93, 6.95, 9.36], [0.17, 8.97, 9.99], [10.16, 8.7, 5.24], [7.48, 3.62, 6.5], [7.52, 6.95, 2.28], [4.87, 5.09, 10.18], [2.5, 9.26, 10.44], [4.86, 3.53, 5.02], [7.91, 7.16, 4.93], [9.83, 8.55, 2.12], [9.41, 1.1, 8.93], [2.44, 8.24, 5.51], [4.89, 3.47, 7.89], [0.03, 3.34, 3.78], [4.55, 9.94, 1.44], [3.04, 9.38, 7.95], [7.27, 9.72, 1.69], [9.29, 0.77, 0.81], [1.42, 6.8, 3.62], [0.23, 6.22, 9.25], [9.98, 1.27, 6.21], [2.87, 4.22, 1.95], [0.04, 3.44, 1.22], [1.65, 1.1, 9.05], [7.99, 4.58, 4.1], [5.28, 7.43, 8.49], [4.1, 5.68, 6.83], [2.22, 4.42, 4.73], [1.63, 1.2, 1.16], [9.76, 5.44, 2.35], [9.99, 3.59, 9.09], [5.93, 7.54, 0.56], [8.0, 8.98, 9.73], [1.14, 5.99, 1.03], [9.27, 6.29, 7.35], [5.62, 4.4, 2.12]], "Zr": [[4.44, 8.65, 10.23], [1.16, 8.08, 0.94], [3.29, 7.96, 3.61], [1.16, 2.5, 5.34], [9.74, 5.11, 0.16]]}}, "density": {"method": "The volume that VASP's r²SCAN+rVV10 gave after the learned potential's quench.", "known_error": "It was 4% from the measured density (root mean square) in 45 oxide glasses and dense films.", "g_per_cm3": 7.55}, "thermal_conductivity": {"method": "Calculated by the harmonic theory of Allen and Feldman, in r²SCAN+rVV10 without spin, by our plane-wave PAW DFT code. That relaxed the cell's atoms again at its volume, to 0.003 eV/Å, and found its force constants by perturbation theory, at 500 eV and Γ. They were interpolated to 4×4×4 wavevectors, with the long-ranged forces of the Born charges. A mode's diffusivity sums its couplings to the others by the heat flux, and we gave that sum's delta function a Gaussian's standard deviation of 1.2 meV, which is four spacings of the lower half of the modes. The modes have Bose–Einstein statistics, and the structure is frozen at every temperature. Anharmonicity, the long free paths of sound waves, any electrons' heat and a film's interfaces are left out.", "known_error": "It usually reads low, and it failed its check on films. For about 55 bulk oxide glasses at room temperature, it gave a median 0.8 of the measured value, and 0.65 to 1.1 for eight in ten. About a quarter of those were measured as diffusivities, which we multiplied by our own heat capacities. For 19 oxide and nitride films the median was 0.8 too, but that range was 0.5 to 1.6, and it predicted the changes between one laboratory's films no better than assuming none. In–Zn and In–Ga–Zn oxides read 0.45 to 0.75, and no oxide of Hf or Zr could be checked. Other temperatures are nearly unchecked, and the cold values can be much lower still, as Si₃N₄'s was at 100 K.", "at_300_k_w_per_m_k": 0.901, "along_x_y_and_z_at_300_k_w_per_m_k": [0.908, 0.888, 0.907], "by_temperature_w_per_m_k": {"100 K": 0.404, "150 K": 0.58, "200 K": 0.719, "250 K": 0.824, "300 K": 0.901, "400 K": 1.0, "500 K": 1.06, "600 K": 1.09}}, "dielectric_response": {"method": "Perturbation theory in r²SCAN+rVV10 by our DFT code, on a shifted 2×2×2 mesh, with the ions' part from the harmonic modes at Γ. One soft mode can dominate that part in a cell.", "known_error": "These weren't themselves checked against measurements. In 356 oxide cells both constants were a median 2% above those of a method in VASP, whose static constant erred by about 25% against measured oxides. That one was 1.6 to 1.8 times too high for five of nine films with much La or Zr, and only 0.4 to 0.6 of the four highest measured constants, those of Nb₂O₅, SrTa₂O₆, LaLuO₃ and a bismuth borate.", "electronic_dielectric_constant": 4.27, "static_dielectric_constant": 18.3, "mean_born_charges_e": {"Al": 3.0, "Hf": 5.02, "Nb": 5.89, "O": -2.4, "Zr": 5.02}}, "run_times": ["r²SCAN+rVV10 relaxation, perturbation theory with a field and Allen–Feldman sums in our DFT code (99 atoms): 725 s on 16 vCPUs (AMD EPYC)."]}